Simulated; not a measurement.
{"formula": "Ba5Al5Pb", "space_group": "P-6m2", "property": "phonon spectrum", "method": {"name": "harmonic phonons by finite displacements in r²SCAN", "program": "The DFT code for the forces and phonopy 4.13 for the interpolation, with our own scripts for the force constants and sums", "known_error": "In our tests on crystals that r²SCAN makes metals without moments, the entropy at 298 K was typically 2% from the measured one and at worst 13% too low (13 crystals), the highest optical frequency at Γ, without any longitudinal shift, typically 4% and at worst 14% (14), and the zone's boundary wasn't tested."}, "notes": ["The force constants are from frozen waves at 4 distinct wavevectors, on a superlattice that is at least 12 Å across. The softest waves were calculated again with more k-points.", "The electrons are smeared by 0.15 eV, which weakens any anomaly that comes from the Fermi surface.", "The sums over the modes are given whether or not the crystal survives to each temperature, and leave out anharmonicity, thermal expansion and the electrons' part.", "The k-points can move a metal's low modes far: in our tests a denser mesh raised one by half in one metal, and made a large imaginary one real in another.", "An instability that the Fermi surface causes between the calculated wavevectors could be missed, as could a weak one to a uniform strain.", "The Debye temperature is that of a Debye spectrum with the same mean frequency, and can lie far from the usual one, which rests on the sound waves.", "The dispersion's lines are in the reciprocal axes of the conventional cell, and run from Γ up to the wave that doubles the primitive cell. A point with * is interpolated, which is least sure for the lowest branches, and can make a real mode imaginary.", "The vibrations are calculated without spin–orbit coupling, which can shift them with such heavy atoms."], "structure": {"cell": {"a": 6.076, "c": 11.281}, "sites": [["Ba", "1a", 0, 0, 0], ["Ba", "2h", "1/3", "2/3", 0.3286], ["Ba", "2i", "2/3", "1/3", 0.2025], ["Al", "2g", 0, 0, 0.3258], ["Al", "3k", 0.8221, 0.1779, 0.5], ["Pb", "1c", "1/3", "2/3", 0]], "relaxed_in": "r²SCAN", "starting_structure": "a calculated one from the Materials Project"}, "values": {"has_imaginary_modes": false, "highest_frequency_cm-1": 309, "optical_frequencies_at_gamma_cm-1": [42, 42, 46, 52, 52, 66, 72, 72, 73, 80, 89, 89, 90, 96, 96, 132, 136, 136, 158, 171, 171, 178, 178, 189, 252, 252, 253, 253, 296, 309], "frequencies_at_zone_boundary_cm-1": {"A": [25, 25, 30, 30, 44, 49, 51, 55, 55, 69, 72, 72, 76, 89, 89, 90, 97, 97, 135, 136, 136, 150, 169, 169, 174, 174, 188, 251, 251, 253, 253, 295, 308], "M": [32, 32, 46, 46, 49, 50, 50, 53, 68, 68, 74, 80, 83, 86, 86, 87, 92, 96, 99, 132, 141, 149, 165, 179, 188, 194, 207, 255, 259, 261, 280, 293, 303], "L": [33, 35, 44, 46, 49, 50, 52, 53, 68, 69, 72, 81, 83, 85, 86, 92, 93, 96, 99, 132, 139, 148, 164, 181, 188, 195, 207, 255, 259, 260, 281, 293, 303]}, "dispersion_cm-1": {"(ζ, 0, 0)": {"ζ = 0": [0, 0, 0, 42, 42, 46, 52, 52, 66, 73, 73, 73, 80, 89, 89, 90, 96, 96, 131, 136, 136, 158, 171, 171, 178, 178, 189, 252, 252, 253, 253, 296, 309], "ζ = 1/4*": [27, 29, 40, 42, 48, 50, 51, 52, 67, 68, 71, 76, 80, 87, 87, 88, 96, 98, 107, 134, 134, 162, 168, 173, 184, 187, 198, 253, 256, 257, 263, 299, 304], "ζ = 1/2": [32, 32, 46, 46, 49, 50, 50, 53, 68, 68, 74, 80, 83, 86, 86, 87, 92, 96, 99, 132, 141, 149, 165, 179, 188, 194, 207, 255, 259, 261, 280, 293, 303]}, "(ζ, ζ, 0)": {"ζ = 0": [0, 0, 0, 42, 42, 46, 52, 52, 66, 73, 73, 73, 80, 89, 89, 90, 96, 96, 131, 136, 136, 158, 171, 171, 178, 178, 189, 252, 252, 253, 253, 296, 309], "ζ = 1/3*": [28, 33, 40, 45, 45, 48, 53, 58, 68, 73, 77, 77, 80, 85, 85, 90, 90, 95, 98, 137, 143, 146, 162, 180, 189, 199, 207, 255, 259, 262, 285, 289, 303], "ζ = 1/2": [32, 32, 46, 46, 49, 50, 50, 53, 68, 68, 74, 80, 83, 86, 86, 87, 92, 96, 99, 132, 141, 149, 165, 179, 188, 194, 207, 255, 259, 261, 280, 293, 303]}, "(0, 0, ζ)": {"ζ = 0": [0, 0, 0, 42, 42, 46, 52, 52, 66, 73, 73, 73, 80, 89, 89, 90, 96, 96, 131, 136, 136, 158, 171, 171, 178, 178, 189, 252, 252, 253, 253, 296, 309], "ζ = 1/4*": [14, 14, 25, 37, 37, 47, 54, 54, 63, 71, 72, 72, 78, 89, 89, 90, 97, 97, 133, 136, 136, 154, 170, 170, 177, 177, 189, 252, 252, 253, 253, 296, 309], "ζ = 1/2": [25, 25, 30, 30, 44, 49, 51, 55, 55, 69, 72, 72, 76, 89, 89, 90, 97, 97, 135, 136, 136, 150, 169, 169, 174, 174, 188, 251, 251, 253, 253, 295, 308]}}, "density_of_states": {"bin_width_cm-1": 20, "percent_of_modes": [0, 7, 17, 12, 20, 1, 6, 3, 6, 7, 2, 0, 8, 3, 3, 3]}, "mean_frequency_cm-1": 129, "mean_frequency_by_element_cm-1": {"Ba": 70, "Al": 203, "Pb": 53}, "debye_temperature_of_the_mean_frequency_K": 247, "widest_gap_cm-1": 44, "branch_groups": [{"branches": 27, "range_cm-1": [0, 207], "kinetic_energy_percent": {"Ba": 55, "Al": 33, "Pb": 11}}, {"branches": 6, "range_cm-1": [251, 309], "kinetic_energy_percent": {"Al": 100}}], "zero_point_energy_meV_per_atom": 24.0, "vibrational_free_energy_meV_per_atom": {"50 K": 22, "100 K": 15, "200 K": -13, "298 K": -52, "600 K": -215, "1000 K": -492}, "vibrational_entropy_J_per_K_mol_atoms": {"50 K": 8.5, "100 K": 19.0, "200 K": 33.5, "298 K": 42.8, "600 K": 59.8, "1000 K": 72.5}, "isochoric_heat_capacity_J_per_K_mol_atoms": {"50 K": 11.9, "100 K": 18.4, "200 K": 22.7, "298 K": 23.9, "600 K": 24.7, "1000 K": 24.8}, "isochoric_specific_heat_at_298_K_J_per_g_K": 0.255, "mean_on_site_force_constant_N_per_m": {"Ba": 46, "Al": 72, "Pb": 40}, "rms_displacement_along_one_axis_at_298_K_Å": {"Ba": 0.13, "Al": 0.114, "Pb": 0.14}, "rms_displacement_along_one_axis_at_0_K_Å": {"Ba": 0.045, "Al": 0.06, "Pb": 0.042}, "rms_displacement_by_axis_at_298_K_Å": {"Ba": {"c": 0.128, "perpendicular to c": 0.132}, "Al": {"c": 0.112, "perpendicular to c": 0.114}, "Pb": {"c": 0.144, "perpendicular to c": 0.137}}}, "ground_state": {"method": "r²SCAN", "program": "dft", "energy_above_hull_meV_per_atom": 0, "magnetic_order": "none"}, "notes_on_the_results": {"notes": ["The zone's boundary is listed only where a wave doubles the cell. The softest mode there has 81% of its kinetic energy on Ba and 19% on Al, and moves the atoms mostly perpendicular to c."]}, "run_times": {"this_property": ["r²SCAN single point (11 atoms, 384 k-points): 55 s on 4 vCPUs (Intel Xeon).", "r²SCAN single point, 47 runs: from 20 s (11 atoms, 384 k-points) to 4.0 min (22 atoms, 324 k-points) on 16 vCPUs, summing to 80 min.", "phonopy, phonon spectrum and thermal properties from given force constants (11 atoms): 2 s on 4 vCPUs (AMD EPYC).", "phonopy, phonon density of states from given force constants (11 atoms): 1 s on 4 vCPUs (AMD EPYC).", "phonopy, phonon dispersion from given force constants (11 atoms): 1 s on 4 vCPUs (AMD EPYC).", "Together these used 21 vCPU-hours."]}}